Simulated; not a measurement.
{"material": "LuPd3", "space_group": "Pm-3m (221)", "method": "Plane-wave PAW DFT in our DFT code, on a perfect, fully ordered crystal, which may really be disordered, or stable only at another pressure or temperature. The main method, r²SCAN, relaxed it at 0 K within its space group, and searched its primitive cell for a lower electronic or magnetic state. Its Fermi surface is in r²SCAN, PBEsol, LAK (the meta-GGA of Lebeda, Aschebrock and Kümmel), HSE06 and r²SCAN with spin–orbit coupling, all from that structure and any moments, with no further search. Spin–orbit coupling is left out unless it's named. The interpolated bands were cut into sheets at a row of energies, for a thermal mean at 295 K, and Chambers's formula was summed over the electrons' semiclassical orbits on them, without magnetic breakdown. Except in any section on phonons, the scattering isn't calculated. Every state is assumed to have either the same mean free path λ or the same relaxation time, whose size then cancels from the weak-field Hall coefficient. In r²SCAN, PBEsol and LAK the sheets are the program's coarser ones, since the run with the usual ones failed. The Hall tensors for assumed scattering in r²SCAN, PBEsol and LAK, at 295 K, and any bands' parts of them, come instead from further runs, in which our own code summed the weak-field limit of Chambers's formula over the sheets' triangles, with no orbits. Those sheets were cut at the usual accuracy, though in PBEsol and LAK without the program's optional refinement.", "definitions": "The Hall tensor R is that of E = (R B) × J, and is negative for electrons. Its mean is a third of its trace. The Hall density is 1/|eR|, from that mean, and counts the carriers only for a single round pocket. ρλ is the resistivity times an equal path, and its mean is that of the mean conductivity. The Hall mobility is the size of the mean R over the mean resistivity, so in an anisotropic metal it mixes directions. It's left out where the anisotropy is extreme, or puts it above the mobility for every choice of axes. The ballistic conductance is per area of the named plane. x lies along a, y in the plane of a and b, and z at right angles to both.", "tests": "Our tests, as shares of a Hall tensor's largest component (or of 0.5e-10 m³/C, if that is more), for assumed scattering: in the main method, finer meshes and sheets moved about 4,000 metals' tensors at 0 K by a median 0.3%, about one in 100 by over 10%, and the worst by 56%. Our own sum over the triangles stands in for the orbits where the usual sheets failed, where ρλ differs over tenfold between directions, or where the tensors at 0 and 295 K lie very far apart. In PBEsol, VASP with BoltzTraP2 repeated 131 cells of up to 8 atoms within a median 2.5% for equal paths and 5% for equal times, though a tenth were over about 20% off, and the worst 73%. The finer settings moved the mean transverse magnetoresistance at 100 T nm by a median 0.3% of itself and up to 20%, where it's over 0.001%. HSE06's k-mesh is twice as coarse as the others', and neither it nor the phonons' meshes were tested.", "lab_check": "Our Hall coefficients missed their lab check, which was fixed beforehand for equal paths. In 15 nonmagnetic compounds at room temperature, two of them silicides and none an aluminide, the main method's differed from the measured ones by a median 59%, with one sign wrong, and 5 of 14 elements' signs were wrong too. For equal times the compounds' differed by 57%, with no sign wrong. With the phonons' own scattering they differed by 39%, with no sign wrong, in the 14 that gave a value. Most of the measurements are of films or were read off figures, and three doubtful ones were left out. Other studies of three of our worst misses, which we looked for only afterwards, differ from those used by up to tenfold and lie nearer to ours, so these figures may overstate our errors up to twofold.", "series": ["The Lu–Pd system: Hall coefficients", "Crystals in Pm-3m with 3 Pd and 1 X in the primitive cell: Hall coefficients", "Crystals in Pm-3m with 1 Lu and 3 X in the primitive cell: Hall coefficients"], "with_the_phonons'_scattering": {"method": "The linearised Boltzmann equation was solved at 295 K, at each functional's own 0 K lattice and without spin–orbit coupling, with harmonic phonons and their couplings from density-functional perturbation theory. It leaves out thermal expansion, anharmonicity, defects and all other scattering. The mean free path is ρλ over the resistivity, averaged over three axes.", "by_method": {"r²SCAN": {"Hall_coefficient_1e-10_m3_C": 0.81, "resistivity_uohm_cm": 9.08, "mean_free_path_nm": 14.8, "Hall_mobility_cm2_V_s": 8.9, "cell_lengths_A": [4.049, 4.049, 4.049]}, "PBEsol": {"Hall_coefficient_1e-10_m3_C": 0.708, "resistivity_uohm_cm": 10.3, "mean_free_path_nm": 11.7, "Hall_mobility_cm2_V_s": 6.9, "cell_lengths_A": [4.018, 4.018, 4.018]}, "RPBE": {"Hall_coefficient_1e-10_m3_C": 0.954, "resistivity_uohm_cm": 10.3, "mean_free_path_nm": 13.2, "Hall_mobility_cm2_V_s": 9.2, "cell_lengths_A": [4.131, 4.131, 4.131]}}, "the_resistivity's_lab_check": "This method missed its lab check. At room temperature the main method differed from the measured phonon-limited resistivities of 10 compounds by a factor of 1.6 on average (7 too low). Studies of one compound can differ by 70%. It differed from 16 less certain values, most of which include defects' resistance, by a factor of 1.9 on average (15 too low)."}, "Hall_coefficient_at_295_K_for_assumed_scattering_1e-10_m3_C": {"r²SCAN": {"equal_mean_free_paths": 2.99, "equal_relaxation_times": 1.15}, "PBEsol": {"equal_mean_free_paths": 2.91, "equal_relaxation_times": 1.42}, "LAK": {"equal_mean_free_paths": 1.67, "equal_relaxation_times": 1.13}, "HSE06": {"equal_mean_free_paths": 1.39, "equal_relaxation_times": 0.893}, "r²SCAN with spin–orbit coupling": {"equal_mean_free_paths": 2.83, "equal_relaxation_times": 1.32}}, "its_mean_for_equal_paths": {"sign": "All 5 methods with a value have it positive, though they share that assumption.", "range_across_methods_1e-10_m3_C": 1.6, "as_percent_of_their_mean_size": 68.0}, "from_that_mean": {"r²SCAN": {"sign": "as of holes", "Hall_density_1e22_per_cm3": 2.09, "Hall_density_per_atom": 0.347, "Hall_mobility_for_each_nm_of_path_cm2_V_s": 2.22}, "PBEsol": {"sign": "as of holes", "Hall_density_1e22_per_cm3": 2.14, "Hall_density_per_atom": 0.356, "Hall_mobility_for_each_nm_of_path_cm2_V_s": 2.36}, "LAK": {"sign": "as of holes", "Hall_density_1e22_per_cm3": 3.73, "Hall_density_per_atom": 0.62, "Hall_mobility_for_each_nm_of_path_cm2_V_s": 1.07}, "HSE06": {"sign": "as of holes", "Hall_density_1e22_per_cm3": 4.51, "Hall_density_per_atom": 0.748, "Hall_mobility_for_each_nm_of_path_cm2_V_s": 0.873}, "r²SCAN with spin–orbit coupling": {"sign": "as of holes", "Hall_density_1e22_per_cm3": 2.2, "Hall_density_per_atom": 0.366, "Hall_mobility_for_each_nm_of_path_cm2_V_s": 2.1}}, "by_band_in_r²SCAN_for_equal_paths": {"about": "The bands near the Fermi level, upwards in energy, but for those with next to no part. Two that a screw axis sticks together on a face of the zone count as one.", "bands": [{"percent_of_the_conductivity": 0.5, "part_of_the_mean_Hall_coefficient_1e-10_m3_C": 0.122}, {"percent_of_the_conductivity": 0.5, "part_of_the_mean_Hall_coefficient_1e-10_m3_C": 0.128}, {"percent_of_the_conductivity": 17.1, "part_of_the_mean_Hall_coefficient_1e-10_m3_C": 1.76}, {"percent_of_the_conductivity": 81.9, "part_of_the_mean_Hall_coefficient_1e-10_m3_C": 0.975}]}, "magnetoresistance": {"about": "The rise of the resistivity in a field, in % and to no finer than 0.001, for equal paths. It depends only on the field times the path. A mean is over fields and currents along x, y and z. These values have no lab check.", "transverse_mean": {"r²SCAN": {"100 T nm": 0.85, "1000 T nm": 24.0}, "PBEsol": {"100 T nm": 0.98, "1000 T nm": 27.0}, "LAK": {"100 T nm": 0.28, "1000 T nm": 15.0}, "HSE06": {"100 T nm": 0.21, "1000 T nm": 14.0}, "r²SCAN with spin–orbit coupling": {"100 T nm": 0.65, "1000 T nm": 24.0}}, "longitudinal_mean": {"r²SCAN": {"100 T nm": 0.32, "1000 T nm": 10.0}, "PBEsol": {"100 T nm": 0.42, "1000 T nm": 11.0}, "LAK": {"100 T nm": 0.18, "1000 T nm": 9.5}, "HSE06": {"100 T nm": 0.18, "1000 T nm": 10.0}, "r²SCAN with spin–orbit coupling": {"100 T nm": 0.24, "1000 T nm": 9.9}}}, "Fermi_surface": {"r²SCAN": {"rho_lambda_1e-16_ohm_m2": 13.5, "mean_speed_1e5_m_s": 6.71, "ballistic_conductance_1e15_S_m2": {"(001)": 0.514, "(110)": 0.556, "(111)": 0.587}}, "PBEsol": {"rho_lambda_1e-16_ohm_m2": 12.3, "mean_speed_1e5_m_s": 5.8, "ballistic_conductance_1e15_S_m2": {"(001)": 0.556, "(110)": 0.609, "(111)": 0.643}}, "LAK": {"rho_lambda_1e-16_ohm_m2": 15.6, "mean_speed_1e5_m_s": 7.94, "ballistic_conductance_1e15_S_m2": {"(001)": 0.449, "(110)": 0.479, "(111)": 0.509}}, "HSE06": {"rho_lambda_1e-16_ohm_m2": 15.9, "mean_speed_1e5_m_s": 9.09, "ballistic_conductance_1e15_S_m2": {"(001)": 0.44, "(110)": 0.47, "(111)": 0.499}}, "r²SCAN with spin–orbit coupling": {"rho_lambda_1e-16_ohm_m2": 13.5, "mean_speed_1e5_m_s": 6.46, "ballistic_conductance_1e15_S_m2": {"(001)": 0.516, "(110)": 0.554, "(111)": 0.584}}}, "at_0_K": {"Hall_coefficient_1e-10_m3_C": {"r²SCAN": {"equal_mean_free_paths": 3.3, "equal_relaxation_times": 1.11}}, "largest_change_of_a_component_with_finer_meshes_and_sheets_in_r²SCAN": {"equal_mean_free_paths": {"1e-10_m3_C": 0.001, "percent_of_the_largest_component": 0.0}, "equal_relaxation_times": {"1e-10_m3_C": 0.002, "percent_of_the_largest_component": 0.2}}}, "copper_calculated_likewise": {"Hall_coefficient_at_295_K_1e-10_m3_C": {"with_the_phonons'_scattering": {"r²SCAN": -0.399, "PBEsol": -0.389, "RPBE": -0.477}, "equal_mean_free_paths": {"r²SCAN": -0.357, "PBEsol": -0.358, "LAK": -0.35, "HSE06": -0.375}, "equal_relaxation_times": {"r²SCAN": -0.452, "PBEsol": -0.453, "LAK": -0.444, "HSE06": -0.472}}, "transverse_magnetoresistance_at_100_T_nm_percent": {"r²SCAN": 0.027, "PBEsol": 0.027, "LAK": 0.027, "HSE06": 0.028}}, "structure_in_r²SCAN": {"conventional_cell": {"lengths_A": [4.049, 4.049, 4.049], "angles_deg": [90.0, 90.0, 90.0]}, "primitive_vectors_A": [[4.049, 0.0, 0.0], [0.0, 4.049, 0.0], [0.0, 0.0, 4.049]], "fractional_sites": [["Lu", 0.0, 0.0, 0.0], ["Pd", 0.0, 0.5, 0.5], ["Pd", 0.5, 0.0, 0.5], ["Pd", 0.5, 0.5, 0.0]]}, "run_times": ["r²SCAN relaxation of the crystal, with a search for lower electronic states, in our DFT code (4 atoms): 18 s on 32 vCPUs (AMD EPYC).", "r²SCAN Fermi sheets at 295 K, with their orbits in a magnetic field, in our DFT code, in which at least one calculation stopped for want of memory: 35 s on 16 vCPUs (Intel Xeon).", "r²SCAN Fermi sheets at 295 K, with their orbits in a magnetic field, in our DFT code (4 atoms): 52 s on 16 vCPUs (AMD EPYC).", "r²SCAN Fermi sheets at 0 K, with their orbits in a magnetic field, in our DFT code, 2 runs (4 atoms): 32 to 40 s each on 16 vCPUs (Intel Xeon).", "PBEsol Fermi sheets at 295 K, with their orbits in a magnetic field, in our DFT code, in which at least one calculation stopped for want of memory: 33 s on 16 vCPUs (Intel Xeon).", "PBEsol Fermi sheets at 295 K, with their orbits in a magnetic field, in our DFT code (4 atoms): 33 s on 16 vCPUs (Intel Xeon).", "LAK Fermi sheets at 295 K, with their orbits in a magnetic field, in our DFT code, in which at least one calculation stopped for want of memory: 18 s on 16 vCPUs (Intel Xeon).", "LAK Fermi sheets at 295 K, with their orbits in a magnetic field, in our DFT code (4 atoms): 30 s on 16 vCPUs (Intel Xeon).", "HSE06 Fermi sheets at 295 K, with their orbits in a magnetic field, in our DFT code (4 atoms): 38 s on 16 vCPUs (Intel Xeon).", "r²SCAN with spin–orbit coupling Fermi sheets at 295 K, with their orbits in a magnetic field, in our DFT code (4 atoms): 83 s on 16 vCPUs (AMD EPYC).", "r²SCAN phonons and their Hall coefficient, in our DFT code (4 atoms): 596 s on 32 vCPUs (AMD EPYC).", "PBEsol relaxation of the crystal, with a search for lower electronic states, in our DFT code (4 atoms): 15 s on 32 vCPUs (AMD EPYC).", "PBEsol phonons and their Hall coefficient, in our DFT code (4 atoms): 1,258 s on 32 vCPUs (Intel Xeon).", "RPBE relaxation of the crystal, with a search for lower electronic states, in our DFT code (4 atoms): 20 s on 32 vCPUs (AMD EPYC).", "RPBE phonons and their Hall coefficient, in our DFT code (4 atoms): 428 s on 32 vCPUs (AMD EPYC).", "r²SCAN Fermi sheets at 295 K, for the sum over their triangles, in our DFT code (4 atoms): 509 s on 16 vCPUs (Intel Xeon).", "PBEsol Fermi sheets at 295 K, for the sum over their triangles, in our DFT code (4 atoms): 15 s on 16 vCPUs (Intel Xeon).", "LAK Fermi sheets at 295 K, for the sum over their triangles, in our DFT code (4 atoms): 25 s on 16 vCPUs (Intel Xeon)."]}